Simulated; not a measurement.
{"formula": "YSn2Ge", "space_group": "P4/mmm", "property": "optical response and colour of a metal", "method": {"name": "r²SCAN", "program": "dft", "known_error": "In our tests on 21 metals, its reflectance near 633 nm missed the measured one by 4 percentage points in the median, but by 19 to 28 in copper, TiN and AuAl₂, and in an earlier test by 38 in VN."}, "notes": ["The spectrum is that of independent particles, without local fields or spin–orbit coupling. The free electrons' damping isn't calculated, but taken as 0.1 eV. The transitions between bands are smeared by 0.1 eV, and their lifetimes, which would smooth peaks and dips, are left out.", "A reflectance is a flat surface's at normal incidence, and the colour is that of its mirror reflection in daylight. They and ε are means over polarisations. The film is free-standing and has that mean ε, and the sunlight is AM1.5G. The sphere is far smaller than the wavelength, and a value for a range is a mean over photon energy.", "The lowest plasmon is taken as the first energy at which ε₁ rises through zero with an ε₂ under 2, or under 5 if that zero is sharp. The strongest peak of energy loss can lie far higher. Over 8 eV ε₁ often grazes zero, so the plasmon can be many eV wide, and another zero could have counted. Its energy hasn't been tested against measurement.", "The remaining notes are on the crystal's structure and ground state.", "r²SCAN puts grey tin, the reference for Sn, about 0.1 eV per atom too far below white tin, the metal (against the real difference in Mehl et al., arXiv:2010.07168). So a metal's formation energy can be about 0.1 eV too high for each Sn atom, as our fit to measured intermetallics also finds, with a wide scatter. That changes its energy above the hull only where elemental Sn is a competing phase."], "values": {"unscreened_plasma_energy_of_free_electrons_eV": 7.48, "least_unscreened_plasma_energy_over_polarisations_eV": 7.28, "polarisation_of_plasmon_and_onset": "none, as they are those of the mean ε", "lowest_plasmon_eV": 14.48, "interband_onset_eV": null, "reflectance_percent": {"450 nm": 69, "550 nm": 71, "633 nm": 72, "650 nm": 73}, "permittivity_at_633_nm": {"ε1": -18, "ε2": 25}, "interband_ε2": {"0.5 eV": 109, "0.75 eV": 78, "1 eV": 41, "1.25 eV": 33, "1.5 eV": 27, "2 eV": 23, "3 eV": 14, "5 eV": 6.4}, "plasmonic_quality_−ε1/ε2_at_633_nm": 0.72, "colour_CIELAB": {"L*": 87, "a*": 0, "b*": 1, "C*": 1}, "sunlight_absorbed_by_an_opaque_piece_percent": 23, "daylight_through_a_10_nm_film_percent": 16, "width_of_hyperbolic_range_eV": 0.0, "absorption_of_a_small_sphere_in_water_um2_per_um3": {"400 to 700 nm": 11, "700 to 1350 nm": 2.6}, "mean_interband_ε2_from_800_to_2500_nm": 53}, "structure": {"cell": {"a": 4.447, "c": 4.837}, "sites": [["Y", "1a", 0, 0, 0], ["Sn", "2e", 0, 0.5, 0.5], ["Ge", "1c", 0.5, 0.5, 0]], "relaxed_in": "r²SCAN", "starting_structure": "a calculated one from the Alexandria database"}, "ground_state": {"method": "r²SCAN", "program": "dft", "energy_above_hull_meV_per_atom": 150, "magnetic_order": "none"}, "notes_on_the_results": {"notes": ["The free electrons' plasma energy is 7.48 eV (7.3 across c and 7.9 along c). With the transitions between bands, the lowest plasmon lies at 14.48 eV, where the mean ε₁ rises through zero and ε₂, with the free electrons' part, is 0.16.", "The mean ε₂ of the transitions between bands is already over 1 at 0.3 eV, the lowest energy that is looked at, so no onset is given. A clear window, in which it stays under 1 just above the plasmon, is looked for only where the plasmon lies under 5 eV.", "The absorption of a small sphere of it in water has no strong, clear peak between 0.5 and 5 eV, but rises to 75 μm² per μm³ by 5 eV. The sphere's plasmon needs ε₁ near −3.5 and a small ε₂."]}, "run_times": {"this_property": ["r²SCAN single point with independent-particle optics (4 atoms, 588 k-points, 294-point k-mesh for the optics, 61 bands, k·p interpolation between the k-points): 28 s on 4 vCPUs (AMD EPYC)."]}}